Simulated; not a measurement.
{"formula": "Bi3TiSbO9", "space_group": "P2_1", "property": "spin–orbit splittings at the band edges", "method": {"name": "r²SCAN with spin–orbit coupling", "program": "dft", "known_error": "In our tests on 11 semiconductors with no atom heavier than tellurium, r²SCAN's split-off energies were typically 5% under the measured ones (in Carrier and Wei, arXiv:cond-mat/0403409), while its gaps are usually too narrow, and its spin splittings have had only one test against measurement (Sakano et al., arXiv:1205.3005)."}, "notes": ["The bands, and so the gap, were made self-consistent with spin–orbit coupling, with no atom moved.", "Coordinates of k are in the reciprocal axes of the conventional cell.", "The remaining notes are on the crystal's structure and ground state.", "With spin–orbit coupling a gap in r²SCAN is usually too narrow, so it needn't be nearer the real one than the gap without."], "values": {"r²SCAN_gap_without_the_coupling_eV": 3.4, "r²SCAN_gap_with_the_coupling_eV": 3.04, "valence_top_at": "near k = (0.23, 0.31, −0.52)", "conduction_bottom_at": "near k = (0.02, 0, −0.1)", "valence_spin_splitting_meV": 8, "conduction_spin_splitting_meV": 30, "conduction_spin_splitting_coefficient_α_eV_Å": 0.35}, "structure": {"cell": {"a": 5.4, "b": 5.434, "c": 12.973, "beta": 101.4}, "sites": [["Bi", "2a", 0.0239, 0, 0.1008], ["Bi", "2a", 0.2469, 0.9896, 0.492], ["Bi", "2a", 0.4333, 0.008, 0.8992], ["Ti", "2a", 0.1602, 0.4402, 0.3179], ["Sb", "2a", 0.333, 0.4313, 0.6692], ["O", "2a", 0.0296, 0.2045, 0.632], ["O", "2a", 0.0315, 0.4368, 0.1838], ["O", "2a", 0.0887, 0.7047, 0.6287], ["O", "2a", 0.2401, 0.2324, 0.9987], ["O", "2a", 0.2579, 0.7311, 0.9997], ["O", "2a", 0.3252, 0.4037, 0.5105], ["O", "2a", 0.349, 0.4328, 0.8182], ["O", "2a", 0.3604, 0.1274, 0.333], ["O", "2a", 0.4618, 0.6231, 0.3266]], "relaxed_in": "r²SCAN", "starting_structure": "a guess, made by putting other elements into another crystal's structure, and relaxing or resizing it with learned potentials"}, "ground_state": {"method": "r²SCAN", "program": "dft", "energy_above_hull_meV_per_atom": 5, "magnetic_order": "none"}, "notes_on_the_results": {"notes": ["Without the coupling, neither edge is a threefold level that lies clear of the other bands, so no split-off energy is given.", "Spins at the valence edge: the band's two branches lie 8.1 meV apart. The edge is a valley away from the k-points at which time reversal makes them meet, so it has no linear coefficient.", "Spins at the conduction edge: the band's two branches lie 30 meV apart. The edge lies 0.053 Å⁻¹ from Γ, where time reversal makes them meet, and 7.8 meV lower than the band there. Near Γ they part by 2αk, with a linear coefficient α of 0.35 eV Å roughly along [3 0 −1], 0.22 roughly along [3 0 2], and next to nothing at right angles to both. The spins turn the opposite way to k as k goes round the point, in Dresselhaus's pattern. Their component along any one axis makes up at most 64% of their squared length, with each direction of k weighted by its splitting squared. Rashba's pattern makes up 1% of the spins' squared length, with the same weights.", "The remaining notes are on the crystal's structure and ground state.", "Without spin–orbit coupling, a wide gap in r²SCAN of an oxide of Bi is typically within about 10% of the measured edge of absorption."]}, "run_times": {"this_property": ["r²SCAN+SOC single point with band energies (28 atoms, 30 k-points, with a search for the band edges over many further k-points): 2.5 min on 16 vCPUs (AMD EPYC)."]}}